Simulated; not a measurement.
{"formula": "ScMgIn2", "space_group": "Cmcm", "property": "orbital make-up of the electronic states", "method": {"name": "r²SCAN, with Löwdin's projections of the states", "program": "our DFT code", "known_error": "In our tests on 61 crystals, our DFT code and VASP agreed within 0.05 eV on a centre and 1 point on a share nine times in ten, but another choice of orbitals often changes a share by 10 to 60% of itself, and typically moves a centre by 0.1 eV, or by 0.3 for an early metal's d and 0.7 for a metal's p."}, "notes": ["Our DFT code projects the states on free atoms' orbitals, made orthogonal by Löwdin's method, and our own script averages over energy, so counts and shares are approximate.", "A shell's centre is the mean energy of the middle 80% of its filled states, over all its element's atoms, and its marks are the means around their 10% and 90% points. Its count includes its share of the bonds, so a formally empty shell has one too.", "Energies are from the Fermi level, and states are counted down to −17 eV. A shell may have gaps between its marks, so its centre is a mean and needn't be a level. Weight in a distant band can pull a mark far out, and the centre too.", "Densities of states are of both spins, and are converged to about 5%, except beside narrow peaks and in dips. Those at the Fermi level are averaged over about 0.1 eV, so beside a steep edge they take in its tail.", "The rest of the states lies in shells that aren't named, such as most elements' outer s, or in no orbital, as between the atoms. Most metals' empty p shells aren't projected on, so their neighbours' counts and shares take in part of that weight.", "The d shell of Sc is wide enough to take in part of the neighbours' states, so its weight in the filled states and at the Fermi level can be too high.", "These states are calculated without spin–orbit coupling, which would split In 5p."], "structure": {"cell": {"a": 6.456, "b": 10.592, "c": 5.154}, "sites": [["Sc", "4c", 0, 0.1582, 0.25], ["Mg", "4c", 0, 0.6596, 0.25], ["In", "8g", 0.2436, 0.4082, 0.25]], "relaxed_in": "r²SCAN", "starting_structure": "a calculated one from the Open Quantum Materials Database"}, "values": {"filled_shells": {"Sc 3d": {"electrons_per_atom": 2.0, "centre_eV": -1.58, "lower_mark_eV": -4.8, "upper_mark_eV": -0.3}, "In 5s": {"electrons_per_atom": 1.3, "centre_eV": -5.83, "lower_mark_eV": -8.4, "upper_mark_eV": -2.1}, "In 5p": {"electrons_per_atom": 2.6, "centre_eV": -2.89, "lower_mark_eV": -6.6, "upper_mark_eV": -0.7}}, "states_at_the_fermi_level_per_eV_per_atom": 0.34, "mean_states_per_eV_per_atom_in_ranges_from_the_fermi_level": {"−1.5 to 0 eV": 0.47, "−0.3 to 0 eV": 0.4, "0 to 0.3 eV": 0.38, "0 to 1.5 eV": 0.65}, "shares_at_the_fermi_level_percent": {"Sc 3d": 51, "In 5p": 32, "In 5s": 5, "the rest": 12}, "states_at_the_fermi_level_per_eV_per_atom_of_its_element": {"Sc 3d": 0.7, "In 5s": 0.032, "In 5p": 0.22}}, "ground_state": {"method": "r²SCAN", "program": "our DFT code", "energy_above_hull_meV_per_atom": 59, "magnetic_order": "none"}, "notes_on_the_results": {"notes": ["Within 1.5 eV of the Fermi level the density of states, per eV and atom and averaged over about 0.1 eV, is highest (1.00) at the upper end of that range. Within 1.5 eV of the Fermi level it is lowest (0.34) at the Fermi level.", "The remaining notes are on the crystal's structure and ground state.", "The crystal lies 59 meV per atom above another structure of this formula, one from Alexandria in space group P4/mmm."]}, "run_times": {"this_property": ["Our DFT code, r²SCAN single point with density of states (8 atoms, 7×7×7 k-mesh, 1,872-point k-mesh for the density of states): 25 s on 16 vCPUs (Intel Xeon)."]}}